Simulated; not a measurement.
{"property": "capture of carriers at a defect's level", "host": "α-Al₂O₃", "formula": "Al2O3", "space_group": "R-3c", "defect": "Ge on a site of Al next to Zr on a site of Al", "symbol": "Ge_Al–Zr_Al", "level": "(+1/0)", "series": ["Capture at the levels of Ge_Al–Zr_Al in α-Al₂O₃", "Capture at the (+1/0) level of Ge_Al in α-Al₂O₃, alone and with a neighbouring defect", "Capture at the (+1/0) level of Zr_Al in α-Al₂O₃, alone and with a neighbouring defect"], "method": "Every value is calculated by DFT, and not measured, in our plane-wave PAW DFT code. Each is under its method's name: the screened hybrid HSE06; DD-r²SCAN, which is r²SCAN with a share of 1/ε∞ = 0.322 of unscreened exact exchange; the middle-range hybrid HISS; or plain r²SCAN, whose gap is too narrow. The cell has 190 sites, on r²SCAN's lattice, with one mean-value k-point and smooth cutoffs centred on 510 eV (HSE06 and HISS) and 540 eV (DD-r²SCAN and r²SCAN). Each charge's start came from a search of many sites, shapes and spins in r²SCAN and HSE06, on an earlier build. HSE06 relaxed those starts. To find two states that a downhill path joins, one charge's structure is then given the other charge and relaxed. Each method relaxed both states at those spins, and followed each along the line through the minima, with closed shells kept unpolarised. Lower electronic states were searched for at both minima's structures, and not at the other points. The points take a looser SCF tolerance than the default, which moved a test's energy by under 0.2 meV. Where the carrier leaves its orbital on the defect, the difference of the two curves is extended as a straight line. Levels have Kumagai and Oba's correction (Phys. Rev. B 89, 195205), and count from that method's own band edges. The ions beyond the cell are added, as a second vibration that a point charge displaces, to the relaxation energies, Huang–Rhys factors, light, barriers and cross-sections. Cross-sections follow Alkauskas, Yan and Van de Walle (Phys. Rev. B 90, 075202), on each method's anharmonic curves. All take HSE06's electron–phonon coupling with the bands within 26 meV of the edge, uncorrected for the cell's charge, and a point charge's Sommerfeld factor at HSE06's harmonic mean mass. That analysis is by our own code. There is no spin–orbit coupling, dispersion term, vibrational entropy or narrowing of the gap by vibrations.", "lab_check": {"result": "This kind missed most of the marks that were set before it was compared with measurements. Only its levels passed. The figures are HSE06's, mostly for Si, Ge and GaN, and no gate oxide or silicon nitride was checked.", "levels": "Passed in HSE06 and DD-r²SCAN, and missed in the other two. 55 of 57 were found, and missed by 0.13 eV on average (10% of the gap), and by up to 0.67. DD-r²SCAN's missed by 0.13, HISS's by 0.18 and r²SCAN's by 0.28. Differences within a host missed by 0.14 eV, which is 90% of their mean size, though those over 0.2 eV had the right sign in 93% of pairs. The only three in oxides (Ga₂O₃ and ZnO) were all about 0.4 eV too shallow (34 to 71% of their depth). HSE06's gaps of GaN and AlN are 8% too narrow, and the other hybrids' 5 to 16% too wide. Oxides' gaps may be further off.", "relaxation_energies": "Missed. 20 were too large by 0.17 eV on average (53% of the measured mean), as an offset and not a factor, and the other hybrids' were larger still. In GaN about 0.07 eV of that comes from how the measured ones are defined. Changes within a host were good to 28%, and those over 0.1 eV had the right sign in 96% of pairs. Ten phonon energies were 37% too low, largely as they leave out the ions beyond the cell.", "light": "Missed. All 16 energies were too low, by 0.45 eV on average (17%; DD-r²SCAN's missed by 12% and HISS's by 11%) and by up to 1.3 in ZnO, though changes over 0.2 eV within a host all had the right sign. Ten widths in GaN were within 11% on average, but their order was unreliable.", "cross_sections": "Missed badly. 30 of 44 got a value. The 16 that release under three times their relaxation energy were off by a median factor of 10, and by up to 10⁵. The other 14 were off by a median factor of about 6,000, and by up to 10¹⁰ or more, nearly all too low, as were all 7 at attractive centres.", "barriers": "Missed. The cross-sections' own had a value for only 11, which missed by 0.02 eV on average, or as much as their size. Of the 16 classical barriers on the curves, 8 were under 0.1 eV, and the rest were 0.12 to 2.3 eV. So a high barrier or a small cross-section here doesn't show that the real capture is slow."}, "known_error": "A random sample, of 69 levels of 25 defects, was repeated in HSE06 in a cell about twice as large, at one k-point. In gaps over 2 eV the levels moved by 0.3% of the gap on average, the relaxation energies by 1.5% of their mean and the barriers by 5% of theirs. In narrower gaps those were 1.3%, 7% and 27%, the last mostly in a few cases. Cross-sections typically moved under twofold, but at worst by over 10⁵ (in Ge). By the later, fuller set of those repeats, about one in nine distances between the minima, and one in seven Huang–Rhys factors, moved by 10% or more. Searching 26 crossings in all coordinates changed their barriers by about 20% of their mean, and lowered 5 by over 0.1 eV. In a small cell, VASP's HSE06 repeated 172 sums of the two relaxation energies to 0.3% of their mean in the wider gaps, and to 0.5% in the narrower. In one more it ended in another electronic state, and was 55% higher. A barrier that rests on an extended curve is rough. Searching 61 defects again, with three times the random moves, found a lower state at 7 of their 183 stable charges (4%).", "definitions": "Q is the mass-weighted distance along the straight line from the higher charge's minimum (x = 0) to the lower's (x = 1). A charge's relaxation energy is its energy at the other's structure above its own minimum. Its phonon energy is from the cell's curvature along Q about that minimum, and its Huang–Rhys factor counts the phonons in its relaxation. A barrier on the curves is the least classical energy at which the two states meet, with the carrier at its band's edge. Tunnelling or a crossing off the line can make a real activation energy far lower, and a repulsive centre's field adds to it. Marcus's is (released − λ)²/4λ, for the mean relaxation energy λ, where the two are within twofold. A capture is inverted if it releases more than the final charge's relaxation energy. Light's energies are vertical ones, between the level and that band's edge. They're given where they lie in the gap and both charges keep the carrier on the defect, and don't show that it glows. A width is at half height, for a Gaussian. It takes one vibration along the line for all those in the cell, and so is narrower than they would give wherever soft and stiff ones both take part. A cross-section is for direct capture by many phonons alone, into one final structure, and is the coefficient over √(3kT/m), with the density-of-states mass. It leaves out capture through excited or hydrogen-like states, other vibrations, Auger capture and light, so a real one can be far larger. The carrier is taken to be in its band, though many oxides trap holes by themselves. A host's atom between the sites, with an empty site beside it, has sometimes just swung aside by about 1 Å, with its bonds whole. A small v is a vacancy.", "notes_with_values_in_HSE06_unless_they_name_another_method": ["Some of these results are doubtful; see the notes after them."], "band_gap_eV": {"HSE06": 8.11, "DD-r²SCAN": 10.15, "HISS": 9.45, "r²SCAN": 7.15}, "level_above_valence_band_eV": {"HSE06": 4.1, "DD-r²SCAN": 5.2, "HISS": 4.72, "r²SCAN": 3.34}, "distance_between_the_minima_u½Å": {"HSE06": 2.41, "DD-r²SCAN": 2.38, "HISS": 2.35, "r²SCAN": 2.37}, "longest_move_of_an_atom_Å": {"HSE06": 0.2, "DD-r²SCAN": 0.2, "HISS": 0.19, "r²SCAN": 0.2}, "part_of_each_relaxation_energy_from_ions_beyond_the_cell_eV": 0.39, "states": [{"charge": 1, "net_spin_μB": 1, "structure_in_HSE06": "One Ge lies on a 6-fold site of Al, with 6 O at 1.82 to 2.34 Å. One Zr lies on a 6-fold site of Al, with 6 O at 2.04 to 2.08 Å. Those two atoms are 2.74 Å apart.", "relaxation_energy_eV": {"HSE06": 1.57, "DD-r²SCAN": 1.68, "HISS": 1.69, "r²SCAN": 1.49}, "phonon_energy_meV": {"HSE06": 41, "DD-r²SCAN": 43, "HISS": 44, "r²SCAN": 40}, "Huang_Rhys_factor": {"HSE06": 32.0, "DD-r²SCAN": 33.0, "HISS": 33.0, "r²SCAN": 31.0}}, {"charge": 0, "net_spin_μB": 0, "structure_in_HSE06": "One Ge lies on a 6-fold site of Al, with 3 O at 1.86 Å. One Zr lies 0.33 Å from a 6-fold site of Al, with 6 O at 2.04 to 2.14 Å and 1 Ge at 2.55 Å. Those two atoms are 2.55 Å apart.", "relaxation_energy_eV": {"HSE06": 1.79, "DD-r²SCAN": 1.91, "HISS": 1.92, "r²SCAN": 1.71}, "phonon_energy_meV": {"HSE06": 47, "DD-r²SCAN": 49, "HISS": 50, "r²SCAN": 46}, "Huang_Rhys_factor": {"HSE06": 34.0, "DD-r²SCAN": 34.0, "HISS": 34.0, "r²SCAN": 32.0}}], "electron_capture": {"reaction": "Ge_Al–Zr_Al(+1) + e⁻ → Ge_Al–Zr_Al(0)", "centre": "attractive", "energy_released_eV": {"HSE06": 4.01, "DD-r²SCAN": 4.95, "HISS": 4.72, "r²SCAN": 3.81}, "Marcus's_barrier_eV": {"HSE06": 0.81, "DD-r²SCAN": 1.38, "HISS": 1.18, "r²SCAN": 0.77}, "emitted_light_eV": {"HSE06": 2.22, "DD-r²SCAN": 3.04, "HISS": 2.8, "r²SCAN": 2.1}, "its_width_at_0_K_eV": {"HSE06": 0.76, "DD-r²SCAN": 0.8, "HISS": 0.8, "r²SCAN": 0.75}, "absorbed_light_that_frees_the_carrier_eV": {"HSE06": 5.58, "DD-r²SCAN": 6.63, "HISS": 6.41, "r²SCAN": 5.3}, "doubts_on_the_cross_section": "An attractive centre often captures much faster through its hydrogen-like states.", "direct_multiphonon_cross_section_at_300_K_cm²": {"HSE06": 2e-19, "DD-r²SCAN": 2.1e-23, "HISS": 6.6e-22, "r²SCAN": 4.5e-19}, "its_range_among_the_hybrids_in_decades": 4.0, "in_HSE06": {"coupling_eV_per_u½Å": 0.066, "coupling_taken_at": "Ge_Al–Zr_Al(0)", "Sommerfeld_factor_at_300_K": 10.0, "coefficient_at_300_K_cm³_per_s": 3.7e-12, "cross_section_cm²": {"150 K": 5.2e-20, "450 K": 1.1e-18}, "its_activation_energy_near_300_K_eV": 0.09}}, "hole_capture": {"reaction": "Ge_Al–Zr_Al(0) + h⁺ → Ge_Al–Zr_Al(+1)", "centre": "neutral", "energy_released_eV": {"HSE06": 4.1, "DD-r²SCAN": 5.2, "HISS": 4.72, "r²SCAN": 3.34}, "barrier_on_the_curves_eV": {"DD-r²SCAN": "over 2.5"}, "Marcus's_barrier_eV": {"HSE06": 0.87, "DD-r²SCAN": 1.62, "HISS": 1.18, "r²SCAN": 0.47}, "emitted_light_eV": {"HSE06": 2.53, "DD-r²SCAN": 3.52, "HISS": 3.04, "r²SCAN": 1.85}, "its_width_at_0_K_eV": {"HSE06": 0.69, "DD-r²SCAN": 0.72, "HISS": 0.72, "r²SCAN": 0.67}, "absorbed_light_that_frees_the_carrier_eV": {"HSE06": 5.89, "DD-r²SCAN": 7.11, "HISS": 6.65, "r²SCAN": 5.05}, "direct_multiphonon_cross_section_at_300_K_cm²": {"HSE06": 1.1e-23, "DD-r²SCAN": "under 1e-24", "HISS": "under 1e-24", "r²SCAN": 5.3e-20}, "in_HSE06": {"coupling_eV_per_u½Å": 0.042, "coupling_taken_at": "Ge_Al–Zr_Al(+1)", "Sommerfeld_factor_at_300_K": 1.0, "coefficient_at_300_K_cm³_per_s": 8.8e-17, "cross_section_cm²": {"150 K": 3.3e-24, "450 K": 7.4e-23}, "its_activation_energy_near_300_K_eV": 0.09}}, "agreement_between_methods": {"the_level_lies": {"in the gap's upper half": "HSE06, DD-r²SCAN and HISS", "in the gap's lower half": "r²SCAN"}, "the_lower_barrier_on_the_curves_is": {"the electron's": "HSE06, DD-r²SCAN, HISS and r²SCAN"}, "the_electron's_capture_is": {"inverted": "HSE06, DD-r²SCAN, HISS and r²SCAN"}, "the_hole's_capture_is": {"inverted": "HSE06, DD-r²SCAN, HISS and r²SCAN"}, "range_of_λ_among_the_hybrids_as_percent_of_its_mean": 7}, "atoms_in_HSE06": {"orbital_that_takes_the_carrier": "By Löwdin's projections at x = 0.5 and one k-point, which can make like atoms differ, it has 35% on Ge1 (mostly s), 14% on Zr1 (mostly d), 10% on O9 (mostly p), 10% on O7 (mostly p) and 10% on O8 (mostly p), and 1% on the half of the atoms that is furthest from the defect.", "columns": "atom | place at x = 0, in Å from the defect's middle | move to x = 1, in Å | moments at x = 0 and 1, in μB | Bader charges likewise", "nearest_atoms": ["Ge1 | 0.00 0.00 1.37 | 0.00 0.00 0.01 | 0.34 0.00 | 1.96 1.52", "Zr1 | 0.00 0.00 -1.37 | 0.00 0.00 0.20 | 0.08 0.00 | 2.68 2.56", "O1 | -0.94 -1.41 2.04 | -0.02 -0.02 0.04 | 0.05 0.00 | -1.56 -1.59", "O2 | -0.75 1.52 2.04 | 0.00 0.03 0.04 | 0.05 0.00 | -1.56 -1.59", "O3 | 1.69 -0.11 2.04 | 0.03 -0.01 0.04 | 0.05 0.00 | -1.56 -1.59", "O4 | -0.99 1.48 -2.38 | -0.01 -0.02 0.01 | 0.00 0.00 | -1.61 -1.64", "O5 | -0.78 -1.60 -2.38 | 0.02 0.00 0.01 | 0.00 0.00 | -1.61 -1.64", "O6 | 1.77 0.12 -2.38 | -0.01 0.02 0.01 | 0.00 0.00 | -1.61 -1.64", "O7 | -1.72 0.01 -0.21 | -0.13 -0.04 -0.10 | 0.12 0.00 | -1.56 -1.58", "O9 | 0.85 -1.50 -0.21 | 0.10 -0.09 -0.10 | 0.12 0.00 | -1.56 -1.58", "Al1 | -2.40 -1.38 3.35 | 0.01 0.00 -0.01 | 0.00 0.00 | 2.59 2.59", "Al2 | 2.40 -1.39 3.35 | 0.00 0.01 -0.01 | 0.00 0.00 | 2.59 2.59", "Al3 | 0.01 2.77 3.35 | -0.01 -0.01 -0.01 | 0.00 0.00 | 2.59 2.59"]}, "curves_in_HSE06": {"columns": "x | Q in u½Å | the cell's energy in eV above its own minimum, of Ge_Al–Zr_Al(+1) | of Ge_Al–Zr_Al(0). Brackets mark a point that the curve leaves out, as one charge's electrons are changing their state there or before it, and a dash one that wasn't obtained.", "points": ["-1.55 | -3.74 | 2.176 | (6.353)", "-1.12 | -2.69 | 1.387 | (5.164)", "-0.73 | -1.75 | 0.596 | 3.770", "-0.35 | -0.84 | 0.138 | 2.436", "0.00 | 0.00 | 0.000 | 1.395", "0.25 | 0.60 | 0.072 | 0.804", "0.50 | 1.20 | 0.291 | 0.365", "0.75 | 1.81 | 0.658 | 0.093", "1.00 | 2.41 | 1.174 | 0.000", "1.31 | 3.15 | 2.017 | 0.147", "1.62 | 3.91 | 3.107 | 0.607", "1.94 | 4.67 | 4.443 | 1.406", "2.27 | 5.46 | 6.080 | 2.606"]}, "host_crystal": {"primitive_cell_Å": ["-4.7596 0.0000 0.0000", "2.3798 -4.1219 0.0000", "-2.3798 1.3740 4.3321"], "supercell_matrix": [[-2, -3, -1], [0, 2, -1], [3, 0, -1]], "nearest_image_Å": 12.7, "means_over_directions_in_r²SCAN": {"optical_permittivity": 3.1, "static_permittivity": 10.1, "mean_longitudinal_optical_phonon_meV": 108}, "masses_of_one_band_and_valley_in_HSE06": {"electron": {"density_of_states": 0.38, "harmonic_mean": 0.38}, "hole": {"density_of_states": 2.1, "harmonic_mean": 0.9}}}, "notes_on_the_results": {"notes_with_values_in_HSE06_unless_they_name_another_method": ["Ge_Al–Zr_Al(+1) is never the lowest charge (a negative U), by at least 0.58 eV: +2 and 0 are equal at 4.68 eV from the valence band's edge."]}, "run_times": ["HSE06 relaxation and search for lower electronic states in our DFT code, 3 runs (190 atoms): 20 to 24 s each on one H100.", "HSE06 in our DFT code: both charges' relaxations, the points of both curves, and the searches for lower electronic states (190 atoms): 210 s on one H100.", "HSE06 relaxation of the perfect supercell, and band edges in the primitive cell, in our DFT code (190 atoms): 22 s on one H200.", "HSE06 electron–phonon couplings with the band edges in our DFT code (190 atoms): 112 s on one H100.", "DD-r²SCAN in our DFT code: both charges' relaxations, the points of both curves, and the searches for lower electronic states (190 atoms): 230 s on one H100.", "DD-r²SCAN relaxation of the perfect supercell, and band edges in the primitive cell, in our DFT code (190 atoms): 14 s on one H200.", "HISS in our DFT code: both charges' relaxations, the points of both curves, and the searches for lower electronic states (190 atoms): 220 s on one H100.", "HISS relaxation of the perfect supercell, and band edges in the primitive cell, in our DFT code (190 atoms): 28 s on one H200.", "r²SCAN in our DFT code: both charges' relaxations, the points of both curves, and the searches for lower electronic states (190 atoms): 653 s on 32 vCPUs (Intel Xeon 6975P-C).", "r²SCAN relaxation of the perfect supercell, and band edges in the primitive cell, in our DFT code (190 atoms): 12 s on 32 vCPUs (AMD EPYC)."]}